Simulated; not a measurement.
{"formula": "Mg2AgAu3", "space_group": "C2/m", "property": "plasma frequency and Fermi velocity", "method": {"name": "r²SCAN", "program": "The DFT code and BoltzTraP2 26.3.1", "known_error": "In our tests on 28 metals, its plasma frequencies missed the measured ones by 13% in the median and were mostly too high, most of all in the magnets Fe and FeSn, at 1.7 and 2.6 times the measured."}, "notes": ["BoltzTraP2 interpolated the bands from 2017 irreducible k-points. The sums over the Fermi surface are at 300 K, without spin–orbit coupling. The plasma frequency is Drude's, unscreened. All electrons are taken to have one mean free path λ, which isn't calculated. Correlations that make electrons heavier are left out."], "caution": "The crystal's structure or ground state is in some doubt; see the notes after the results.", "structure": {"cell": {"a": 14.926, "b": 4.066, "c": 8.43, "beta": 124.29}, "sites": [["Mg", "4i", 0.0819, 0, 0.4252], ["Mg", "4i", 0.2529, 0, 0.8623], ["Ag", "4i", 0.4181, 0, 0.2987], ["Au", "4i", 0.0993, 0, 0.9588], ["Au", "4i", 0.2609, 0, 0.3835], ["Au", "4i", 0.4208, 0, 0.8012]], "relaxed_in": "r²SCAN", "starting_structure": "a calculated one from the Alexandria database"}, "values": {"plasma_frequency_eV": 6.09, "rms_fermi_velocity_1e5_m_per_s": 10.2, "resistivity_times_mean_free_path_1e-16_ohm_m2": 14.1, "lowest_plasma_frequency_eV": 5.76, "highest_plasma_frequency_eV": 6.37, "resistivity_times_mean_free_path_along_best_axis_1e-16_ohm_m2": 12.7, "resistivity_times_mean_free_path_along_worst_axis_1e-16_ohm_m2": 15.5}, "ground_state": {"method": "r²SCAN", "program": "dft", "energy_above_hull_meV_per_atom": 74, "magnetic_order": "none"}, "notes_on_the_results": {"notes": ["The plasma frequency is 6.37 eV at 9° from the normal to the ab plane, 6.14 along b and 5.76 at 9° from a, with a root mean square of 6.09. On their own k-mesh, these sums have 0.24 states per eV and atom at the Fermi level.", "The resistivity times λ is 12.7 × 10⁻¹⁶ Ω m² at 3° from the normal to the ab plane, 14.3 along b and 15.5 at 3° from a, with a harmonic mean of 14.1.", "The remaining notes are on the crystal's structure and ground state.", "Another structure of this formula, one from Alexandria in space group P4/mmm, lies 64 meV per atom below the crystal."]}, "run_times": {"this_property": ["r²SCAN single point with band energies, 9 runs (12 atoms, 240 k-points): from 8 s (bands at 111 k-points) to 44 s (bands at 672 k-points) on 16 vCPUs, summing to 3.1 min.", "BoltzTraP2, band interpolation and Boltzmann transport, 4 runs (12 atoms, 6 bands): from 11 s (111 irreducible k-points) to 20 s (2,017 irreducible k-points) on 4 vCPUs (AMD EPYC), summing to 55 s.", "Together these used 53 vCPU-minutes."]}}